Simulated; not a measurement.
{"formula": "In4Te3", "space_group": "Pnnm", "property": "the band gap in the modified Becke–Johnson potential, a semilocal stand-in for a hybrid", "method": {"name": "the mBJ potential, starting from the crystal as relaxed in r²SCAN+rVV10", "program": "VASP 6.6.1", "run_in": "mBJ", "in_general": "Tran and Blaha's potential (2009) is made for gaps. It is self-consistent on the ground state's structure and magnetic order, without spin–orbit coupling. In our tests against measured gaps, it erred by 0.2 eV without bias for 29 common s–p semiconductors, where r²SCAN was 0.55 too low. mBJ averaged 0.7 too low for wide-gap insulators, 0.4 for empty d shells and 1.3 for copper(I). Open d shells can be far off. VASP gives the potential and its levels, and our own scripts find the band edges.", "caveats": ["The authors of mBJ fitted its two parameters to the measured band gaps of 23 solids, and this crystal may have been among them."]}, "structure": {"cell": {"a": 12.838, "b": 15.713, "c": 4.454}, "sites": [["In", "4g", 0.0257, 0.1852, 0], ["In", "4g", 0.1063, 0.4292, 0], ["In", "4g", 0.1456, 0.0375, 0], ["In", "4g", 0.1554, 0.7145, 0], ["Te", "4g", 0.3525, 0.4241, 0], ["Te", "4g", 0.3598, 0.0961, 0], ["Te", "4g", 0.3628, 0.7758, 0]], "relaxed_in": "r²SCAN+rVV10", "starting_structure": "a measured one from the Crystallography Open Database"}, "values": {"band_gap_in_mBJ_in_eV": 0.34, "excess_of_the_least_direct_gap_over_the_band_gap_in_mBJ_in_eV": 0}, "notes_on_the_results": {"notes": ["Band gap in mBJ, by VASP, on the structure that r²SCAN+rVV10 gave: 0.34 eV, direct, at Γ.", "The potential's strength c, which follows from the cell's mean of |∇ρ|/ρ, is 1.19. Becke and Johnson's own potential has c = 1.", "Band gap in r²SCAN+rVV10 itself, by our DFT code in the ground state: 0.33 eV, direct, at Γ."]}, "run_times": {"this_calculation": ["VASP, mBJ ground state and band-edge search (28 atoms, 24 k-points): 82 min on 16 vCPUs (AMD EPYC)."]}}